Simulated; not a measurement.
{"formula": "Mg4NiAu3", "space_group": "P4/mmm", "property": "electric field gradients and quadrupole couplings", "method": {"name": "r²SCAN", "program": "our DFT code", "known_error": "These runs use's own PAW data, which differ from the ground state's."}, "notes": ["The gradients are for atoms at rest. Vzz is the tensor's principal value of largest size. A coupling is the size of eQVzz/h, for the isotope's tabulated quadrupole moment Q (Stone, IAEA, INDC(NDS)-0833, 2021). A site's number counts its element's sites in the structure's order.", "Spin–orbit coupling is left out, which can move the gradients at and beside Au. In our tests it moved some heavy elements' by next to nothing, and Bi's in Bi₂Se₃ by over half."], "caution": "Some of these results are doubtful; see the notes after them.", "structure": {"cell": {"a": 3.219, "c": 12.782}, "sites": [["Mg", "2g", 0, 0, 0.1113], ["Mg", "2g", 0, 0, 0.3694], ["Ni", "1c", 0.5, 0.5, 0], ["Au", "1d", 0.5, 0.5, 0.5], ["Au", "2h", 0.5, 0.5, 0.2367]], "relaxed_in": "r²SCAN", "starting_structure": "a calculated one from the Alexandria database"}, "values": {"sites": {"Mg1": {"Vzz_1e21_V_per_m2": 0.1, "asymmetry": 0.0, "isotope": "25Mg", "quadrupole_coupling_size_MHz": 0.459, "highest_NQR_line_MHz": 0.138}, "Mg2": {"Vzz_1e21_V_per_m2": -0.02}, "Ni": {"Vzz_1e21_V_per_m2": 0.3, "asymmetry": 0.0, "isotope": "61Ni", "quadrupole_coupling_size_MHz": 1.17, "highest_NQR_line_MHz": 0.585}, "Au1": {"Vzz_1e21_V_per_m2": 3.48, "asymmetry": 0.0, "Vzz_axis": "along c", "isotope": "197Au", "quadrupole_coupling_size_MHz": 46.1, "highest_NQR_line_MHz": 23.0}, "Au2": {"Vzz_1e21_V_per_m2": -5.75, "asymmetry": 0.0, "Vzz_axis": "along c (towards a neighbouring Ni)", "isotope": "197Au", "quadrupole_coupling_size_MHz": 76.1, "highest_NQR_line_MHz": 38.0}}}, "ground_state": {"method": "r²SCAN", "program": "our DFT code", "energy_above_hull_meV_per_atom": 40, "magnetic_order": "none"}, "notes_on_the_results": {"notes": ["By Löwdin's projections in our DFT code, Au1's d orbitals hold 9.83 electrons, and dxy + dx²−y² − (dxz + dyz)/2 − dz² is 0.00, with z along the axis of Vzz; Au2's d orbitals hold 9.83 electrons, and dxy + dx²−y² − (dxz + dyz)/2 − dz² is +0.01, with z along the axis of Vzz. These counts move charge from anions to cations, so they compare only between sites with like neighbours, and to about 0.03 electron. A positive imbalance makes Vzz more positive, but uneven p orbitals, which aren't counted, often outweigh it.", "The gradient at Au1 and Au2 is less sure than the known error says. Those of linear gold(I) were 11 to 38% too small, and those of square-planar gold(III) up to 1.9 mm/s off, most of all where the measured one is near zero.", "The gradient at Ni is less sure than the known error says. In our repeats of gradients over 0.3 × 10²¹ V/m² that passed our other checks, our DFT code's and VASP's sizes differed by over a quarter at 17 of 48 sites of Ni, against 4% of the sites of most other elements.", "At Mg1, Mg2 and Ni, a coarser mesh of k-points may change the gradient by up to a quarter, or by 0.04 × 10²¹ V/m² where it is small.", "At Mg2 the asymmetry comes out as 0.00, and 25Mg's coupling and highest NQR line as 0.083 and 0.025 MHz. Only Vzz is given as a value, and it shows only that the gradient is near zero, since in a metal so small a one may be mostly the k-mesh's noise."]}, "run_times": {"this_property": ["Our DFT code, r²SCAN single point with electric field gradients (8 atoms, 3,240 k-points): 2.4 min on 4 vCPUs (Intel Xeon).", "Our DFT code, r²SCAN single point with electric field gradients on a coarser k-mesh as a check (8 atoms, 1,452 k-points): 42 s on 4 vCPUs (Intel Xeon).", "Our DFT code, r²SCAN single point (8 atoms, 676 k-points): 23 s on 4 vCPUs (AMD EPYC).", "Together these used 14 vCPU-minutes."]}}